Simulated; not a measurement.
{"formula": "BaNd2ZnO5", "space_group": "I4/mcm", "property": "relaxed structure and formation energy", "method": {"name": "r²SCAN", "program": "our DFT code", "known_error": "On compounds of trivalent lanthanides with 4f in the core in our tests, it missed measured volumes by 1.5% and five formation enthalpies by 0.1 eV per atom on average. Its competing phases and elements may have used one too. Put on one zero, their energies agreed within 0.13 meV per atom in nine of ten, but about one magnetic run in fifty ended in another state."}, "notes": ["A learned potential took the relaxation's first steps, and DFT finished it. No distortion of lower symmetry was looked for, except any that an order of spins or orbitals brings, so the crystal may be unstable against one.", "The hull is built from a list of measured and predicted phases of these elements, in the same method. Most of those were relaxed by a learned potential and then loosely by DFT, which in a few left the potential's cell as it was.", "A label such as O1 counts that element's sites, in the structure's order.", "The formation energy is relative to bcc Ba, double hcp Nd, hcp Zn and O₂ molecules.", "Our list of phases has no other structure of this formula, so none was compared.", "Nd is calculated as trivalent, with its 4f electrons held in the core, so their moment and levels are left out. Its PAW file is pslibrary's, regenerated with an added f projector that was set by agreement with VASP.", "Holding 4f in the core leaves false steps in formation energy from one lanthanide to the next. In our tests against measurement, and relative to La₂O₃, the sesquioxides in plain r²SCAN are bound too weakly by 0.4 eV for each Pr, 0.25 for Nd and 0.1 for Sm, and too strongly by up to 0.1 for Tb to Er and 0.2 for Tm. Gd's and Lu's, with 4f in the valence, are 0.15 and 0.2 too weak on that scale. The steps are smaller in alloys. The energy above the hull mostly cancels these steps. A frozen 4f shell overstates the lanthanides' contraction. In our r²SCAN tests against measured cells, insulators' volumes were typically 2% too large with Pr or Nd and 1 to 2% too small with Dy to Tm, against 0.5% too large with Y, La or Lu.", "The gap in r²SCAN is usually too narrow, but the 4f levels that are left out, above all Pr's and Tb's, can really lie inside a wide gap, and make the real one narrower still."], "values": {"formation_energy_eV_per_atom": -3.039, "energy_above_hull_meV_per_atom": 0, "band_gap_eV": 3.5, "gap_is_direct": false, "least_direct_gap_eV": 3.73, "density_g_per_cm3": 7.16, "volume_Å3_per_atom": 14.72, "magnetic_order_without_4f_moments": "none", "dimensions_of_bonding": 3, "is_polar": false, "nearest_neighbours_Å": {"Zn–O": 1.95, "Nd–O": 2.32, "Ba–O": 2.89}, "neighbours": {"Ba": "10 O (2 at 2.89 and 8 at 2.94 Å)", "Nd": "8 O (2 at 2.32, 2 at 2.51 and 4 at 2.63 Å)", "Zn": "4 O at 1.95 Å [ZnO₄ tetrahedron, angles 90 to 120°]", "O1": "4 Nd at 2.51 Å and 2 Ba at 2.89 Å", "O2": "1 Zn at 1.95 Å, 3 Nd (1 at 2.32 and 2 at 2.63 Å) and 2 Ba at 2.94 Å"}, "shortest_distances_of_other_pairs_Å": {"Nd–Nd": 3.31, "Nd–Zn": 3.33, "Ba–Zn": 3.39, "Ba–Nd": 3.83}, "lowest_mixture_of_other_formulas": [{"formula": "Nd2O3", "space_group": "Ia-3", "share_of_atoms": 0.556, "formation_energy_eV_per_atom": -3.616, "structure_is_from": "the Materials Project"}, {"formula": "BaZnO2", "space_group": "P3_121", "share_of_atoms": 0.444, "formation_energy_eV_per_atom": -2.263, "structure_is_from": "the Materials Project"}], "energy_above_that_mixture_meV_per_atom": -24}, "measured": ["Measured at an unlisted temperature: a = 6.775 Å and c = 11.548 Å (Müller-Buschbaum and Sonne, Journal of the Less Common Metals, 1990; COD 2002509). The relaxed volume is the same. In the measured cell, the relaxed fractional coordinates put every atom within 0.02 Å of its measured place.", "The measured magnetic order is antiferromagnetic, at 0.75 K, by neutron diffraction, on a powder (Ishii et al., arXiv:2103.11255, 2021). The calculation holds the 4f electrons of Nd in the core, and so leaves out their moments.", "The measured ordered moment of its Nd atoms is 1.9 ± 0.1 μB, at 0.75 K, by neutron diffraction, on a powder (Ishii et al., arXiv:2103.11255, 2021). The calculation holds the 4f electrons of Nd in the core, and so leaves out their moments.", "The measured Néel temperature is 1.65 K, from the heat capacity, on a polycrystal (Ishii et al., arXiv:2103.11255, 2021). The calculation holds the 4f electrons of Nd in the core, and so leaves out their moments.", "The measured direction of the moments is in the basal plane, at 0.75 K, by neutron diffraction, on a powder (Ishii et al., arXiv:2103.11255, 2021). The calculation holds the 4f electrons of Nd in the core, and so leaves out their moments.", "A real order can be non-collinear, or repeat over a longer distance than any of the few arrangements that are calculated.", "Measured: volume 14.72 Å³/atom (diffraction)."], "structure": {"cell": {"a": 6.771, "c": 11.561}, "sites": [["Ba", "4a", 0, 0, 0.25], ["Nd", "8h", 0.1726, 0.6726, 0], ["Zn", "4b", 0, 0.5, 0.25], ["O", "4c", 0, 0, 0], ["O", "16l", 0.1442, 0.6442, 0.3687]], "relaxed_in": "r²SCAN", "before_relaxation": {"source": "a measured one from the Crystallography Open Database", "space_group": "I4/mcm", "cell": {"a": 6.775, "c": 11.548}, "sites": [["Ba", "4a", 0, 0, 0.25], ["Nd", "8h", 0.174, 0.674, 0], ["Zn", "4b", 0, 0.5, 0.25], ["O", "4c", 0, 0, 0], ["O", "16l", 0.146, 0.646, 0.369]]}}, "notes_on_the_results": {"notes": ["Through its 10 O, Ba shares faces with 8 Nd, edges with 4 Ba and 4 Zn, and corners with 2 Ba and 8 Nd. Through its 8 O, Nd shares faces with 4 Ba and 5 Nd, edges with 2 Zn, and corners with 4 Ba, 2 Nd and 2 Zn. Through its 4 O, Zn shares edges with 4 Ba and 4 Nd, and corners with 4 Nd.", "The relaxed crystal is itself among the listed phases, one from the Materials Project, and the Materials Project or the COD lists a sample in its space group.", "No moments survive from a start with parallel spins.", "The band gap is indirect, from Γ to the zone-boundary point k = (0, 0, 1). The least direct gap lies at the zone-boundary point k = (0, 0, 1). Here k is in the reciprocal axes of the conventional cell."]}, "run_times": {"relaxation_and_ground_state": ["The learned potential PET-OMat, first guess at the structure, which DFT may not use (18 atoms): 9 s on 4 vCPUs (AMD EPYC).", "Our DFT code, r²SCAN single point, 2 runs (18 atoms): 10 s (144 k-points) and 11 s (32 k-points, spin-polarised) on 4 vCPUs (AMD EPYC).", "Our DFT code, r²SCAN relaxation (18 atoms, 32 k-points, 5 steps): 8 s on 4 vCPUs (AMD EPYC).", "Our DFT code, r²SCAN single point with band energies, 2 runs (18 atoms, 32 k-points): 8 s (bands at 7 k-points) and 10 s (bands at 42 k-points) on 4 vCPUs (AMD EPYC).", "Together these used 3.7 vCPU-minutes."]}}